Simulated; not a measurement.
{"formula": "Fr2PaCl6", "space_group": "P-3m1", "property": "orbital make-up of the electronic states", "method": {"name": "r²SCAN+rVV10, with Löwdin's projections of the states", "program": "our DFT code", "known_error": "In our tests on 61 crystals, our DFT code and VASP agreed within 0.05 eV on a centre and 1 point on a share nine times in ten, but another choice of orbitals often changes a share by 10 to 60% of itself, and typically moves a centre by 0.1 eV, or by 0.3 for an early metal's d and 0.7 for a metal's p."}, "notes": ["Our DFT code projects the states on free atoms' orbitals, made orthogonal by Löwdin's method, and our own script averages over energy, so counts and shares are approximate.", "A shell's centre is the mean energy of the middle 80% of its filled states, over all its element's atoms, and its marks are the means around their 10% and 90% points. Its count includes its share of the bonds, so a formally empty shell has one too.", "Energies are from the valence-band top, and states are counted down to −12 eV, or −17 for Pa 6d and Cl 3p. A shell may have gaps between its marks, so its centre is a mean and needn't be a level. Weight in a distant band can pull a mark far out, and the centre too.", "In reality the 5f states of Pa are much changed by spin–orbit coupling and by correlation, which are left out, so their figures are only a rough guide.", "The shares of the highest filled and the lowest empty state are means over any states that are degenerate with them. Those within 0.3 eV can differ, since a flatter band nearby can outweigh that state.", "The rest of the states lies in shells that aren't named, such as most elements' outer s, or in no orbital, as between the atoms. Most metals' empty p shells aren't projected on, so their neighbours' counts and shares take in part of that weight.", "The d shell of Pa is wide enough to take in part of the neighbours' states, so its weight in the filled states can be too high.", "The remaining notes are on the crystal's structure and ground state.", "Nearly all the compounds of Fr from which the hull is built are copies of like elements' compounds, so a missing competing phase is likelier than usual.", "Few compounds of Pa have been made, so a missing competing phase is likelier than usual.", "A partly filled 5f shell has several states in r²SCAN, and a calculation can end in one that is up to 0.1 eV per atom above the lowest, with another gap and another ranking of the magnetic orders.", "r²SCAN puts the filled 5f levels of protactinium too high and the empty ones too low, so the real gap may be much wider than r²SCAN's, as it was by 1.5 to 2 eV in our tests of three dioxides.", "With spin–orbit coupling a gap in r²SCAN+rVV10 is usually too narrow, so it needn't be nearer the real one than the gap without.", "r²SCAN+rVV10 can choose the wrong magnetic order, or give one to a crystal that really has none."], "caution": "The crystal's structure or ground state is in some doubt; see the notes after the results.", "structure": {"cell": {"a": 7.545, "c": 6.057}, "sites": [["Fr", "2d", "1/3", "2/3", 0.2651], ["Pa", "1a", 0, 0, 0], ["Cl", "6i", 0.1685, 0.8315, 0.7577]], "relaxed_in": "r²SCAN+rVV10", "starting_structure": "a guess, made by putting other elements into another crystal's structure, with its cell estimated from like compounds, by learned potentials and a fit to DFT's volumes"}, "values": {"filled_shells": {"Pa 6d": {"electrons_per_atom": 2.2, "centre_eV": null, "lower_mark_eV": null, "upper_mark_eV": -4.2}, "Pa 5f": {"electrons_per_atom": 1.8, "centre_eV": -1.65, "lower_mark_eV": -4.1, "upper_mark_eV": 0.0}, "Cl 3p": {"electrons_per_atom": 5.4, "centre_eV": -4.05, "lower_mark_eV": -5.1, "upper_mark_eV": -3.3}}, "shares_within_0.3_eV_of_the_valence_band_top_percent": {"Pa 5f": 100}, "shares_within_0.3_eV_of_the_conduction_band_bottom_percent": {"Pa 5f": 86, "Cl 3p": 10, "the rest": 4}, "shares_of_the_highest_filled_state_percent": {"Pa 5f": 100}, "shares_of_the_lowest_empty_state_percent": {"Pa 5f": 88, "Cl 3p": 8, "the rest": 4}, "other_spins_edge_below_the_valence_band_top_eV": 3.16, "other_spins_edge_above_the_conduction_band_bottom_eV": 0.4, "top_and_bottom_have_opposite_spins": false}, "ground_state": {"method": "r²SCAN+rVV10", "program": "our DFT code", "energy_above_hull_meV_per_atom": 0, "magnetic_order": "ferromagnetic", "kind_of_order_is_decided_in_this_method": false}, "notes_on_the_results": {"notes": ["Part of Pa 6d lies far down, among the s bands, which pull its lower mark down to −16.4 eV, and can pull its centre too, which comes out at −7.06 eV, so neither is given as a value.", "The remaining notes are on the crystal's structure and ground state.", "The ground state's moments on protactinium are the spins alone, without the orbital moments that spin–orbit coupling brings. The real moments on protactinium, and their order, may be quite different, or they may vanish.", "The magnetic order is undecided, since the lowest states are too close to rank with confidence."]}, "run_times": {"this_property": ["Our DFT code, r²SCAN+rVV10 single point with density of states (9 atoms, 4×4×4 k-mesh, 9×9×9 k-mesh for the density of states, spin-polarised): 44 s on 16 vCPUs (Intel Xeon)."]}}